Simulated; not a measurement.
{"formula": "RbLiPaS3", "space_group": "Cmcm", "property": "effective masses", "method": {"name": "r²SCAN+rVV10 without spin–orbit coupling or phonons, as the bare bands' conductivity masses, averaged over each edge's carriers at 300 K", "program": "The DFT code and BoltzTraP2 26.3.1"}, "notes": ["A carrier's mass is the harmonic mean over directions.", "The distance to the next band is the least at one k-point, among the states within 0.1 eV of the edge.", "The masses are averaged over magnetic domains.", "The moments are held in their order, which a real crystal may have lost at 300 K. Another order, even of nearly the same energy, can halve or double a heavy mass.", "Values are capped at 50 mₑ. A heavier mass is only rough, and the interpolation's noise can make it far too light.", "In reality an actinide's 5f bands are much changed by spin–orbit coupling and by correlation, which are left out, so the figures for any edge that is made of them are only a rough guide.", "The remaining notes are on the crystal's structure and ground state.", "Few compounds of Pa have been made, so a missing competing phase is likelier than usual.", "A partly filled 5f shell has several states in r²SCAN, and a calculation can end in one that is up to 0.1 eV per atom above the lowest, with another gap and another ranking of the magnetic orders.", "r²SCAN puts the filled 5f levels of protactinium too high and the empty ones too low, so the real gap may be much wider than r²SCAN's.", "With spin–orbit coupling a gap in r²SCAN+rVV10 is usually too narrow, so it needn't be nearer the real one than the gap without.", "r²SCAN+rVV10 can choose the wrong magnetic order, or give one to a crystal that really has none."], "caution": "Some of these results are doubtful; see the notes after them.", "values": {"electron_mass_mₑ": 7.7, "electron_masses_by_direction_mₑ": {"along a": 4.6, "along c": 7.6, "along b": 25}, "electron_density_of_states_mass_mₑ": 11, "effective_density_of_conduction_states_at_300_K_per_cm3": 9.1e+20, "distance_to_the_next_conduction_band_of_its_spin_eV": 0.0, "hole_mass_mₑ": "over 50", "hole_masses_by_direction_mₑ": {"along c": "over 50", "along a": "over 50", "along b": "over 50"}, "hole_density_of_states_mass_mₑ": 25, "effective_density_of_valence_states_at_300_K_per_cm3": 3.2e+21, "distance_to_the_next_valence_band_of_its_spin_eV": 0.0}, "structure": {"cell": {"a": 4.128, "b": 14.064, "c": 10.629}, "sites": [["Rb", "4c", 0, 0.2607, 0.25], ["Li", "4c", 0, 0.5392, 0.25], ["Pa", "4a", 0, 0, 0], ["S", "4c", 0, 0.9486, 0.25], ["S", "8f", 0, 0.3778, 0.5534]], "relaxed_in": "r²SCAN+rVV10", "starting_structure": "a calculated one from the Open Quantum Materials Database"}, "ground_state": {"method": "r²SCAN+rVV10", "program": "dft", "energy_above_hull_meV_per_atom": 0, "magnetic_order": "antiferromagnetic"}, "notes_on_the_results": {"notes": ["Holes: 110 mₑ along c, 150 along a and 200 along b, with a harmonic mean of 140. Their density-of-states mass, with all bands and valleys, is 25.2 mₑ. At the edge's own wavevector, the next band of its spin lies 0.03 eV lower. Among the states within 0.1 eV of the edge, that vertical distance falls to zero.", "The gap of these bands, 0.81 eV, is well under HSE06's, 2.34, so their edges may be other states than the real ones, or have other shapes.", "The magnetic cell is twice as large as the crystal's primitive cell. That folds the bands, so the next band can be the same one, brought from another wavevector.", "The remaining notes are on the crystal's structure and ground state.", "The ground state's moments on protactinium are the spins alone, without the orbital moments that spin–orbit coupling brings. The real moments on protactinium, and their order, may be quite different, or they may vanish."], "on_the_method": {"known_error": "We have no test on magnets or on bands as narrow as its electrons' and holes', whose masses depend strongly on the functional, and whose real carriers often hop as small polarons."}}, "run_times": {"this_property": ["r²SCAN+rVV10 single point with band energies, 6 runs (24 atoms, 72 k-points, spin-polarised): from 22 s (bands at 32 k-points) to 3.1 min (bands at 320 k-points) on 16 vCPUs, summing to 6.8 min.", "BoltzTraP2, band interpolation and Boltzmann transport (24 atoms, 22 bands, 477 irreducible k-points): 9 s on 4 vCPUs (AMD EPYC).", "Together these used 1.8 vCPU-hours."]}}